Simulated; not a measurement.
{"formula": "Y2CuIn8", "space_group": "P4/mmm", "property": "optical response and colour of a metal", "method": {"name": "r²SCAN", "program": "dft", "known_error": "In our tests on 21 metals, its reflectance near 633 nm missed the measured one by 4 percentage points in the median, but by 19 to 28 in copper, TiN and AuAl₂, and in an earlier test by 38 in VN."}, "notes": ["The spectrum is that of independent particles, without local fields or spin–orbit coupling. The free electrons' damping isn't calculated, but taken as 0.1 eV. The transitions between bands are smeared by 0.1 eV, and their lifetimes, which would smooth peaks and dips, are left out.", "A reflectance is a flat surface's at normal incidence, and the colour is that of its mirror reflection in daylight. They and ε are means over polarisations. The film is free-standing and has that mean ε, and the sunlight is AM1.5G. The sphere is far smaller than the wavelength, and a value for a range is a mean over photon energy.", "The lowest plasmon is taken as the first energy at which ε₁ rises through zero with an ε₂ under 2, or under 5 if that zero is sharp. The strongest peak of energy loss can lie far higher. Over 8 eV ε₁ often grazes zero, so the plasmon can be many eV wide, and another zero could have counted. Its energy hasn't been tested against measurement."], "values": {"unscreened_plasma_energy_of_free_electrons_eV": 4.98, "least_unscreened_plasma_energy_over_polarisations_eV": 4.21, "polarisation_of_plasmon_and_onset": "across c", "lowest_plasmon_eV": 11.99, "interband_onset_eV": null, "reflectance_percent": {"450 nm": 68, "550 nm": 71, "633 nm": 72, "650 nm": 72}, "permittivity_at_633_nm": {"ε1": -18, "ε2": 28}, "interband_ε2": {"0.5 eV": 112, "0.75 eV": 67, "1 eV": 44, "1.25 eV": 34, "1.5 eV": 34, "2 eV": 27, "3 eV": 11, "5 eV": 5.6}, "plasmonic_quality_−ε1/ε2_at_633_nm": 0.62, "colour_CIELAB": {"L*": 87, "a*": 0, "b*": 2, "C*": 2}, "sunlight_absorbed_by_an_opaque_piece_percent": 28, "daylight_through_a_10_nm_film_percent": 16, "width_of_hyperbolic_range_eV": 0.0, "absorption_of_a_small_sphere_in_water_um2_per_um3": {"400 to 700 nm": 12, "700 to 1350 nm": 3.5}, "mean_interband_ε2_from_800_to_2500_nm": 53}, "structure": {"cell": {"a": 4.658, "c": 11.991}, "sites": [["Y", "2g", 0, 0, 0.3123], ["Cu", "1a", 0, 0, 0], ["In", "2e", 0, 0.5, 0.5], ["In", "2h", 0.5, 0.5, 0.3073], ["In", "4i", 0, 0.5, 0.1234]], "relaxed_in": "r²SCAN", "starting_structure": "a calculated one from the Alexandria database"}, "ground_state": {"method": "r²SCAN", "program": "dft", "energy_above_hull_meV_per_atom": 19, "magnetic_order": "none"}, "notes_on_the_results": {"notes": ["The free electrons' plasma energy is 4.98 eV (5.3 across c and 4.2 along c). The plasmon is given for light polarised across c, where the crystal conducts best. With the transitions between bands, the lowest plasmon lies at 11.99 eV, where that polarisation's ε₁ rises through zero and ε₂, with the free electrons' part, is 0.23.", "For light polarised across c, the ε₂ of the transitions between bands is already over 1 at 0.3 eV, the lowest energy that is looked at, so no onset is given. A clear window, in which it stays under 1 just above the plasmon, is looked for only where the plasmon lies under 5 eV.", "The absorption of a small sphere of it in water has no strong, clear peak between 0.5 and 5 eV, but rises to 79 μm² per μm³ by 5 eV. The sphere's plasmon needs ε₁ near −3.5 and a small ε₂."]}, "run_times": {"this_property": ["r²SCAN single point with independent-particle optics (11 atoms, 256 k-points, 128-point k-mesh for the optics, 158 bands, k·p interpolation between the k-points): 2.1 min on 4 vCPUs (AMD EPYC)."]}}